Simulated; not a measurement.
{"series": "A free film of polar orthorhombic (Pca2₁) HfO2 with (100) faces, 6 layers of cations thick, at its crystal's own lattice, with n × (HF taken up) on each face of the cell", "what_changes": "the number n", "about": "These values are gathered from the members' own records, and the series may have further members that aren't given here. A pair of members is compared in the methods that have both. The methods disagree on it if two put it in opposite orders, each by more than any stated margin, and it's otherwise too close to tell if one is within that margin. Signs are counted likewise. A percentage is null where the mean size is within the margin. Agreement between methods doesn't show that they're right.", "quantities": [{"quantity": "the mean surface energy of its two faces, against free HF at 0 K, in J/m²", "methods_and_checks": ["Single points, in VASP unless another code is named, on r²SCAN+rVV10 structures that the learned potential PET-MAD searched, at 0 K with static nuclei. One-shot HSE06 is HSE06's energy and levels on r²SCAN+rVV10's orbitals, without self-consistency. It hasn't been checked against measurements. A search with twice the effort, from another seed, found a lower form, by over 0.02 J/m², in 3 of 34 films with an ending or moved ions that keep their phase. The largest gain was 0.09 J/m², or 8% of their mean surface energy. The records give the forms so found, but a film with no such start may have missed as much."], "members": [{"member": "n = 1", "note": "The bare film that its change counts from is only metastable, 0.06 J/m² over one that has left the phase, in r²SCAN+rVV10.", "r²SCAN+rVV10": 0.306, "r²SCAN": 0.124, "PBEsol": 0.12, "LDA": 0.096, "one-shot HSE06": 0.122, "HSE06": 0.118}, {"member": "n = 2", "note": "The bare film that its change counts from is only metastable, 0.06 J/m² over one that has left the phase, in r²SCAN+rVV10.", "r²SCAN+rVV10": -0.846, "r²SCAN": -0.945, "PBEsol": -0.831, "LDA": -1.076, "one-shot HSE06": -0.813, "HSE06": -0.817}], "agreement": {"margin": 0.02, "all methods": {"on_each_member's_sign": {"agree": 2, "disagree": 0}, "on_each_pair's_order": {"agree": 1, "disagree": 0}}, "r²SCAN against r²SCAN+rVV10": {"on_each_member's_sign": {"agree": 2, "disagree": 0}, "on_each_pair's_order": {"agree": 1, "disagree": 0}, "mean_difference": -0.14, "mean_absolute_difference_as_percent_of_the_mean_size": 24.4, "mean_absolute_difference_in_changes_between_members_as_percent_of_their_mean_size": 7.2}, "PBEsol against r²SCAN+rVV10": {"on_each_member's_sign": {"agree": 2, "disagree": 0}, "on_each_pair's_order": {"agree": 1, "disagree": 0}, "mean_difference": -0.0855, "mean_absolute_difference_as_percent_of_the_mean_size": 17.4, "mean_absolute_difference_in_changes_between_members_as_percent_of_their_mean_size": 17.4}, "LDA against r²SCAN+rVV10": {"on_each_member's_sign": {"agree": 2, "disagree": 0}, "on_each_pair's_order": {"agree": 1, "disagree": 0}, "mean_difference": -0.22, "mean_absolute_difference_as_percent_of_the_mean_size": 38.2, "mean_absolute_difference_in_changes_between_members_as_percent_of_their_mean_size": 1.7}, "one-shot HSE06 against r²SCAN+rVV10": {"on_each_member's_sign": {"agree": 2, "disagree": 0}, "on_each_pair's_order": {"agree": 1, "disagree": 0}, "mean_difference": -0.0755, "mean_absolute_difference_as_percent_of_the_mean_size": 18.8, "mean_absolute_difference_in_changes_between_members_as_percent_of_their_mean_size": 18.8}, "HSE06 against r²SCAN+rVV10": {"on_each_member's_sign": {"agree": 2, "disagree": 0}, "on_each_pair's_order": {"agree": 1, "disagree": 0}, "mean_difference": -0.0795, "mean_absolute_difference_as_percent_of_the_mean_size": 18.8, "mean_absolute_difference_in_changes_between_members_as_percent_of_their_mean_size": 18.8}}}, {"quantity": "the film's energy over the compound's usual crystal, against free HF at 0 K, in meV per cation", "methods_and_checks": ["Single points, in VASP unless another code is named, on r²SCAN+rVV10 structures that the learned potential PET-MAD searched, at 0 K with static nuclei. One-shot HSE06 is HSE06's energy and levels on r²SCAN+rVV10's orbitals, without self-consistency. It hasn't been checked against measurements. A search with twice the effort, from another seed, found a lower form, by over 0.02 J/m², in 3 of 34 films with an ending or moved ions that keep their phase. The largest gain was 0.09 J/m², or 8% of their mean surface energy. The records give the forms so found, but a film with no such start may have missed as much."], "members": [{"member": "n = 1", "note": "The bare film that its change counts from is only metastable, 0.06 J/m² over one that has left the phase, in r²SCAN+rVV10.", "r²SCAN+rVV10": 125.2, "r²SCAN": 94.3, "PBEsol": 91.6, "LDA": 73.9, "one-shot HSE06": 104.0, "HSE06": 103.6}, {"member": "n = 2", "note": "The bare film that its change counts from is only metastable, 0.06 J/m² over one that has left the phase, in r²SCAN+rVV10.", "r²SCAN+rVV10": -177.5, "r²SCAN": -186.6, "PBEsol": -158.5, "LDA": -234.3, "one-shot HSE06": -141.7, "HSE06": -142.3}], "agreement": {"margin": 3.0, "all methods": {"on_each_member's_sign": {"agree": 2, "disagree": 0}, "on_each_pair's_order": {"agree": 1, "disagree": 0}}, "r²SCAN against r²SCAN+rVV10": {"on_each_member's_sign": {"agree": 2, "disagree": 0}, "on_each_pair's_order": {"agree": 1, "disagree": 0}, "mean_difference": -20.0, "mean_absolute_difference_as_percent_of_the_mean_size": 13.2, "mean_absolute_difference_in_changes_between_members_as_percent_of_their_mean_size": 7.2}, "PBEsol against r²SCAN+rVV10": {"on_each_member's_sign": {"agree": 2, "disagree": 0}, "on_each_pair's_order": {"agree": 1, "disagree": 0}, "mean_difference": -7.3, "mean_absolute_difference_as_percent_of_the_mean_size": 17.4, "mean_absolute_difference_in_changes_between_members_as_percent_of_their_mean_size": 17.4}, "LDA against r²SCAN+rVV10": {"on_each_member's_sign": {"agree": 2, "disagree": 0}, "on_each_pair's_order": {"agree": 1, "disagree": 0}, "mean_difference": -54.1, "mean_absolute_difference_as_percent_of_the_mean_size": 35.7, "mean_absolute_difference_in_changes_between_members_as_percent_of_their_mean_size": 1.8}, "one-shot HSE06 against r²SCAN+rVV10": {"on_each_member's_sign": {"agree": 2, "disagree": 0}, "on_each_pair's_order": {"agree": 1, "disagree": 0}, "mean_difference": 7.3, "mean_absolute_difference_as_percent_of_the_mean_size": 18.8, "mean_absolute_difference_in_changes_between_members_as_percent_of_their_mean_size": 18.8}, "HSE06 against r²SCAN+rVV10": {"on_each_member's_sign": {"agree": 2, "disagree": 0}, "on_each_pair's_order": {"agree": 1, "disagree": 0}, "mean_difference": 6.8, "mean_absolute_difference_as_percent_of_the_mean_size": 18.8, "mean_absolute_difference_in_changes_between_members_as_percent_of_their_mean_size": 18.8}}}, {"quantity": "the film's gap, in eV", "methods_and_checks": ["Single points, in VASP unless another code is named, on r²SCAN+rVV10 structures that the learned potential PET-MAD searched, at 0 K with static nuclei. One-shot HSE06 is HSE06's energy and levels on r²SCAN+rVV10's orbitals, without self-consistency. The crystals' ionisation energies in HSE06, one-shot or self-consistent, against 9 from photoemission on oxides and GaN: 7% off on average (our mark is 10%), and 3 are too large in size; the changes between them are 71% off (mark 50%), and 24 of 27 go the right way. This missed our marks. A search with twice the effort, from another seed, found a lower form, by over 0.02 J/m², in 3 of 34 films with an ending or moved ions that keep their phase. The largest gain was 0.09 J/m², or 8% of their mean surface energy. The records give the forms so found, but a film with no such start may have missed as much. With hydrogen on the faces, the levels depend on which of several nearly tied arrangements is lowest. In 33 of our first 94 watered films with several forms, those within 0.1 eV of each other differed by over 0.5 eV in the vacuum's step, and by up to 1.9 eV, or 30% of an ionisation energy. One-shot gaps are wider than self-consistent ones by 10% in TiO2, 32% in CeO2, and within 5% of them in our other compounds that had both."], "members": [{"member": "n = 1", "note": "The bare film that its change counts from is only metastable, 0.06 J/m² over one that has left the phase, in r²SCAN+rVV10.", "r²SCAN+rVV10": 4.94, "one-shot HSE06": 6.23, "HSE06": 6.12}, {"member": "n = 2", "note": "The bare film that its change counts from is only metastable, 0.06 J/m² over one that has left the phase, in r²SCAN+rVV10.", "r²SCAN+rVV10": 5.03, "one-shot HSE06": 6.29, "HSE06": 6.2}], "agreement": {"margin": 0.05, "all methods": {"on_each_member's_sign": {"agree": 2, "disagree": 0}, "on_each_pair's_order": {"agree": 1, "disagree": 0}}, "one-shot HSE06 against r²SCAN+rVV10": {"on_each_member's_sign": {"agree": 2, "disagree": 0}, "on_each_pair's_order": {"agree": 1, "disagree": 0}, "mean_difference": 1.27, "mean_absolute_difference_as_percent_of_the_mean_size": 25.6, "mean_absolute_difference_in_changes_between_members_as_percent_of_their_mean_size": 33.3}, "HSE06 against r²SCAN+rVV10": {"on_each_member's_sign": {"agree": 2, "disagree": 0}, "on_each_pair's_order": {"agree": 1, "disagree": 0}, "mean_difference": 1.17, "mean_absolute_difference_as_percent_of_the_mean_size": 23.6, "mean_absolute_difference_in_changes_between_members_as_percent_of_their_mean_size": 11.1}}}, {"quantity": "the crystal's ionisation energy through the film's faces, as their mean, in eV", "methods_and_checks": ["Single points, in VASP unless another code is named, on r²SCAN+rVV10 structures that the learned potential PET-MAD searched, at 0 K with static nuclei. One-shot HSE06 is HSE06's energy and levels on r²SCAN+rVV10's orbitals, without self-consistency. The crystals' ionisation energies in HSE06, one-shot or self-consistent, against 9 from photoemission on oxides and GaN: 7% off on average (our mark is 10%), and 3 are too large in size; the changes between them are 71% off (mark 50%), and 24 of 27 go the right way. This missed our marks. A search with twice the effort, from another seed, found a lower form, by over 0.02 J/m², in 3 of 34 films with an ending or moved ions that keep their phase. The largest gain was 0.09 J/m², or 8% of their mean surface energy. The records give the forms so found, but a film with no such start may have missed as much. With hydrogen on the faces, the levels depend on which of several nearly tied arrangements is lowest. In 33 of our first 94 watered films with several forms, those within 0.1 eV of each other differed by over 0.5 eV in the vacuum's step, and by up to 1.9 eV, or 30% of an ionisation energy. One-shot gaps are wider than self-consistent ones by 10% in TiO2, 32% in CeO2, and within 5% of them in our other compounds that had both."], "members": [{"member": "n = 1", "note": "The bare film that its change counts from is only metastable, 0.06 J/m² over one that has left the phase, in r²SCAN+rVV10.", "r²SCAN+rVV10": 8.08, "one-shot HSE06": 8.83, "HSE06": 8.85}, {"member": "n = 2", "note": "The bare film that its change counts from is only metastable, 0.06 J/m² over one that has left the phase, in r²SCAN+rVV10.", "r²SCAN+rVV10": 7.59, "one-shot HSE06": 8.34, "HSE06": 8.4}], "agreement": {"margin": 0.05, "all methods": {"on_each_member's_sign": {"agree": 2, "disagree": 0}, "on_each_pair's_order": {"agree": 1, "disagree": 0}}, "one-shot HSE06 against r²SCAN+rVV10": {"on_each_member's_sign": {"agree": 2, "disagree": 0}, "on_each_pair's_order": {"agree": 1, "disagree": 0}, "mean_difference": 0.75, "mean_absolute_difference_as_percent_of_the_mean_size": 9.6, "mean_absolute_difference_in_changes_between_members_as_percent_of_their_mean_size": 0.0}, "HSE06 against r²SCAN+rVV10": {"on_each_member's_sign": {"agree": 2, "disagree": 0}, "on_each_pair's_order": {"agree": 1, "disagree": 0}, "mean_difference": 0.79, "mean_absolute_difference_as_percent_of_the_mean_size": 10.1, "mean_absolute_difference_in_changes_between_members_as_percent_of_their_mean_size": 8.2}}}, {"quantity": "the energy of the change from the bare film, against free HF at 0 K, in eV for each (HF taken up)", "methods_and_checks": ["Single points, in VASP unless another code is named, on r²SCAN+rVV10 structures that the learned potential PET-MAD searched, at 0 K with static nuclei. One-shot HSE06 is HSE06's energy and levels on r²SCAN+rVV10's orbitals, without self-consistency. It hasn't been checked against measurements. A search with twice the effort, from another seed, found a lower form, by over 0.02 J/m², in 3 of 34 films with an ending or moved ions that keep their phase. The largest gain was 0.09 J/m², or 8% of their mean surface energy. The records give the forms so found, but a film with no such start may have missed as much."], "members": [{"member": "n = 1", "note": "The bare film that its change counts from is only metastable, 0.06 J/m² over one that has left the phase, in r²SCAN+rVV10.", "r²SCAN+rVV10": -2.65, "r²SCAN": -2.488, "PBEsol": -2.386, "LDA": -2.863, "one-shot HSE06": -2.222, "HSE06": -2.217}, {"member": "n = 2", "note": "The bare film that its change counts from is only metastable, 0.06 J/m² over one that has left the phase, in r²SCAN+rVV10.", "r²SCAN+rVV10": -2.233, "r²SCAN": -2.087, "PBEsol": -1.943, "LDA": -2.356, "one-shot HSE06": -1.848, "HSE06": -1.846}], "agreement": {"margin": 0.03, "all methods": {"on_each_member's_sign": {"agree": 2, "disagree": 0}, "on_each_pair's_order": {"agree": 1, "disagree": 0}}, "r²SCAN against r²SCAN+rVV10": {"on_each_member's_sign": {"agree": 2, "disagree": 0}, "on_each_pair's_order": {"agree": 1, "disagree": 0}, "mean_difference": 0.154, "mean_absolute_difference_as_percent_of_the_mean_size": 6.3, "mean_absolute_difference_in_changes_between_members_as_percent_of_their_mean_size": 3.8}, "PBEsol against r²SCAN+rVV10": {"on_each_member's_sign": {"agree": 2, "disagree": 0}, "on_each_pair's_order": {"agree": 1, "disagree": 0}, "mean_difference": 0.277, "mean_absolute_difference_as_percent_of_the_mean_size": 11.3, "mean_absolute_difference_in_changes_between_members_as_percent_of_their_mean_size": 6.2}, "LDA against r²SCAN+rVV10": {"on_each_member's_sign": {"agree": 2, "disagree": 0}, "on_each_pair's_order": {"agree": 1, "disagree": 0}, "mean_difference": -0.168, "mean_absolute_difference_as_percent_of_the_mean_size": 6.9, "mean_absolute_difference_in_changes_between_members_as_percent_of_their_mean_size": 21.6}, "one-shot HSE06 against r²SCAN+rVV10": {"on_each_member's_sign": {"agree": 2, "disagree": 0}, "on_each_pair's_order": {"agree": 1, "disagree": 0}, "mean_difference": 0.406, "mean_absolute_difference_as_percent_of_the_mean_size": 16.6, "mean_absolute_difference_in_changes_between_members_as_percent_of_their_mean_size": 10.3}, "HSE06 against r²SCAN+rVV10": {"on_each_member's_sign": {"agree": 2, "disagree": 0}, "on_each_pair's_order": {"agree": 1, "disagree": 0}, "mean_difference": 0.41, "mean_absolute_difference_as_percent_of_the_mean_size": 16.8, "mean_absolute_difference_in_changes_between_members_as_percent_of_their_mean_size": 11.0}}}, {"quantity": "the mean surface stress, in N/m", "methods_and_checks": ["Single points, in VASP unless another code is named, on r²SCAN+rVV10 structures that the learned potential PET-MAD searched, at 0 K with static nuclei. One-shot HSE06 is HSE06's energy and levels on r²SCAN+rVV10's orbitals, without self-consistency. It hasn't been checked against measurements. A search with twice the effort, from another seed, found a lower form, by over 0.02 J/m², in 3 of 34 films with an ending or moved ions that keep their phase. The largest gain was 0.09 J/m², or 8% of their mean surface energy. The records give the forms so found, but a film with no such start may have missed as much."], "members": [{"member": "n = 1", "note": "The bare film that its change counts from is only metastable, 0.06 J/m² over one that has left the phase, in r²SCAN+rVV10.", "r²SCAN+rVV10": 0.15}, {"member": "n = 2", "note": "The bare film that its change counts from is only metastable, 0.06 J/m² over one that has left the phase, in r²SCAN+rVV10.", "r²SCAN+rVV10": -0.93}]}, {"quantity": "the polar shift in the film's middle, as a percentage of the crystal's", "methods_and_checks": ["Single points, in VASP unless another code is named, on r²SCAN+rVV10 structures that the learned potential PET-MAD searched, at 0 K with static nuclei. One-shot HSE06 is HSE06's energy and levels on r²SCAN+rVV10's orbitals, without self-consistency. It hasn't been checked against measurements. A search with twice the effort, from another seed, found a lower form, by over 0.02 J/m², in 3 of 34 films with an ending or moved ions that keep their phase. The largest gain was 0.09 J/m², or 8% of their mean surface energy. The records give the forms so found, but a film with no such start may have missed as much. With hydrogen on the faces, the levels depend on which of several nearly tied arrangements is lowest. In 33 of our first 94 watered films with several forms, those within 0.1 eV of each other differed by over 0.5 eV in the vacuum's step, and by up to 1.9 eV, or 30% of an ionisation energy."], "members": [{"member": "n = 1", "note": "The bare film that its change counts from is only metastable, 0.06 J/m² over one that has left the phase, in r²SCAN+rVV10.", "r²SCAN+rVV10": 97.0}, {"member": "n = 2", "note": "The bare film that its change counts from is only metastable, 0.06 J/m² over one that has left the phase, in r²SCAN+rVV10.", "r²SCAN+rVV10": 100.0}]}]}